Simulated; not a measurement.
{"step": "N• + H₂ → N–H + H", "site": "a dangling bond on N, backed by three Ga", "place": "1.2 Å into the GaN from interface 2, the N face, (000-1), of GaN under HfO₂", "stack": "HfO₂ on GaN(0001)", "series": ["the step X• + H₂ → X–H + H (X is the site's own atom), at the dangling bonds in a stack of HfO₂ on GaN(0001)"], "model": "The clean cell has 263 atoms and is 11.5 × 11.5 Å in the plane. It repeats 13 Å of GaN and 10 Å of amorphous HfO₂, with no vacuum. The cell is a periodic stack of 13 Å of GaN(0001), at its own r²SCAN lattice in the plane, and 10 Å of amorphous HfO₂, of about 9.7 g/cm³. The channel's two faces have 14 Ga–O, 12 N–Hf, 3 N–H and 1 Ga–H bonds. The film has just enough oxygen to close every shell. The learned potentials NEP89 and PET-MAD melted the film and cooled it over about 110 ps, with restraints that kept the faces' chosen bonds, the layers and a small dipole, and kept it from crystallising. It was chosen from several such quenches for a clean gap and a weak field in the channel, in r²SCAN. r²SCAN made and undid 12 defects in it, to let it settle, and relaxed its atoms and its period. A real interface has many local structures, and this is only one model.", "method": "Plane-wave PAW DFT in our DFT code, with waves that fade out about a cutoff of 510 eV and end at 561, the one k-point (¼, ¼, ¼) and 0.01 eV of Gaussian smearing. A model of springs sketched routes for this step, with its possible partners and the sides from which they meet. PET-MAD and another learned potential followed those, and proposed 2 routes. The meta-GGA r²SCAN took a single point at each one's top, and relaxed the ends of each, with all atoms free in a fixed lattice. It ran a climbing-image nudged elastic band of five inner images on 1 of them. The screened hybrid HSE06 then relaxed that route's ends and band again. The values in the double range-separated hybrid HISS and the long-range corrected hybrid LC-ωPBE are single points on HSE06's structures. The values in r²SCAN+rVV10 and the GGA RPBE are single points on r²SCAN's structures. The periodic images of each stage's fitted dipole are removed by this study's own model of layered dielectrics. Every functional's start, top and end were solved with a search for lower electronic states. This is one step at one site of one model, and another mechanism can be lower. The energies have no vibrations, tunnelling or temperature.", "known_errors": "Against 10 measured activation energies of H₂'s reaction with dangling bonds and of the H's loss, with zero-point terms, HSE06 was 0.35 eV off on average (16% of their size). That missed our marks, but beat predicting no change between like cases. The others' mean misses were: HISS 0.36 eV (17%), r²SCAN 0.39 eV (18%). At the Si and Ge of a channel, its barriers counted from H₂ in the gas were on average 0.33 eV too low (21%), and its energies to free an H atom 0.48 eV too high (18%). Some of the measured barriers count from H₂ dissolved in the oxide, which could move that first error by 0.1 eV (6%) either way. Those are all in Si, SiGe, SiC or SiO₂, and no other material's, passivant's or step's energy was checked. In 162 cases drawn at random, a wider search from another seed found a top over 0.1 eV lower in r²SCAN for 11, by up to 1.05 eV (65% of its barrier). In 124 cases, VASP's r²SCAN barrier on the same structures differed by 0.01 eV on average (0.9%). A site alone was relaxed once from the clean stack's structure, with no search for lower forms. ", "notes": ["In HSE06 and r²SCAN the H that is given off ends bonded to N5, and not as a free atom.", "In r²SCAN another route's end, with the products placed otherwise, lies 0.09 eV under this one's, so the barrier from there is that much higher."], "conventions": "The reaction energy is the end's less the start's. Each is this route's own local minimum, with the reactants or the products side by side, and their lowest form can lie well under it. Atoms keep their numbers in the clean stack, but for added ones and the site's own H, which follow those, and z runs across the layers. Each near atom is given in one periodic image, so a bond may cross the cell's edge. An IAO charge is an atom's charge in our DFT code's intrinsic atomic orbitals.", "bonds_in_HSE06": {"broken": ["N5–Hf213", "H264–H265"], "formed": ["N2–H264", "N5–H265", "Hf213–O249"]}, "barrier_eV": {"HSE06": 0.22, "HISS": 0.33, "LC-ωPBE": 0.34, "r²SCAN": 0.24, "r²SCAN+rVV10": 0.24, "RPBE": 0.22}, "reverse_barrier_eV": {"HSE06": 2.49, "HISS": 2.64, "LC-ωPBE": 2.61, "r²SCAN": 2.27, "r²SCAN+rVV10": 2.24, "RPBE": 2.18}, "reaction_energy_eV": {"HSE06": -2.27, "HISS": -2.31, "LC-ωPBE": -2.27, "r²SCAN": -2.03, "r²SCAN+rVV10": -2.0, "RPBE": -1.95}, "eV over the neutral dangling bond alone and H₂ in the gas": {"start": {"HSE06": 0.99, "HISS": 0.91, "LC-ωPBE": 0.94, "r²SCAN": 0.91, "r²SCAN+rVV10": 0.78, "RPBE": 1.36}, "top": {"HSE06": 1.21, "HISS": 1.24, "LC-ωPBE": 1.28, "r²SCAN": 1.15, "r²SCAN+rVV10": 1.02, "RPBE": 1.58}, "end": {"HSE06": -1.29, "HISS": -1.4, "LC-ωPBE": -1.33, "r²SCAN": -1.11, "r²SCAN+rVV10": -1.22, "RPBE": -0.59}}, "eV over the neutral passivated site alone and a free H atom": {"start": {"HSE06": 1.12, "HISS": 1.11, "LC-ωPBE": 1.17, "r²SCAN": 0.8, "r²SCAN+rVV10": 0.72, "RPBE": 1.06}, "top": {"HSE06": 1.34, "HISS": 1.44, "LC-ωPBE": 1.51, "r²SCAN": 1.04, "r²SCAN+rVV10": 0.96, "RPBE": 1.28}, "end": {"HSE06": -1.15, "HISS": -1.2, "LC-ωPBE": -1.1, "r²SCAN": -1.22, "r²SCAN+rVV10": -1.28, "RPBE": -0.89}}, "reaction_energy_between_the_separated_parts_eV": {"HSE06": -0.13, "HISS": -0.2, "LC-ωPBE": -0.23, "r²SCAN": 0.11, "r²SCAN+rVV10": 0.06, "RPBE": 0.3}, "agreement_of_the_functionals": {"spread_of_the_barrier": "0.12 eV, or 55% of HSE06's barrier", "all_give_the_reaction_energy_one_sign": true}, "paths": {"HSE06": {"distance_along_it_angstrom": [0.0, 1.01, 2.12, 3.38, 4.63, 5.9, 7.2], "uncorrected_energy_eV": [0.0, 0.05, 0.22, -0.85, -0.82, -1.48, -2.27], "lengths_angstrom": {"N2–H264": [2.88, 2.19, 1.49, 1.02, 1.02, 1.03, 1.03], "N5–Hf213": [2.32, 2.31, 2.32, 2.3, 2.37, 2.73, 3.2], "N5–H265": [2.79, 2.84, 3.2, 2.78, 1.92, 1.06, 1.02], "Hf213–O249": [3.14, 3.17, 3.19, 3.18, 3.19, 2.99, 2.35], "H264–H265": [0.75, 0.74, 0.81, 2.26, 2.74, 3.26, 3.31]}}, "r²SCAN": {"distance_along_it_angstrom": [0.0, 1.08, 2.14, 3.33, 4.76, 6.08, 7.17], "uncorrected_energy_eV": [0.0, 0.06, 0.24, -0.76, -0.79, -1.34, -2.03], "lengths_angstrom": {"N2–H264": [2.92, 2.17, 1.48, 1.02, 1.02, 1.03, 1.03], "N5–Hf213": [2.32, 2.3, 2.31, 2.3, 2.39, 2.86, 3.19], "N5–H265": [2.78, 2.84, 3.21, 2.8, 1.89, 1.05, 1.02], "Hf213–O249": [3.14, 3.19, 3.2, 3.2, 3.18, 2.92, 2.37], "H264–H265": [0.74, 0.74, 0.82, 2.21, 2.82, 3.25, 3.31]}}}, "hydrogen's_vibrations_in_r²SCAN": {"moving_atoms_with_all_others_held": ["H264", "H265"], "harmonic_modes_per_cm": {"start": [231, 393, 566, 755, 839, 4311], "top": ["453i", 447, 684, 880, 1032, 2697], "end": [871, 952, 1004, 1099, 3173, 3291], "H₂ in the gas": [4437]}, "zero_point_energy_to_add_eV": {"barrier": {"H": -0.084, "D": -0.059}, "top_over_H₂_in_the_gas": {"H": 0.08, "D": 0.06}, "reverse_barrier": {"H": -0.288, "D": -0.204}, "reaction_energy": {"H": 0.204, "D": 0.145}}}, "rates": {"about": "Estimates as (kT/h) exp(−barrier/kT), with any zero-point term above, and with no entropy or tunnelling. They are for atoms that already lie as at that end, so the supply of a reactant isn't in them. A barrier under 0.15 eV has none, nor has a path with no top between its ends, or an end that is held or that lies over a dip. The isotope ratio is from the harmonic partition functions of the modes above. An error of 0.1 eV is a factor of 18 at 125 °C, and of 6 at 400 °C.", "forward at 125 °C": {"log10_per_second": {"HISS": 9.8, "LC-ωPBE": 9.7, "r²SCAN": 10.9, "r²SCAN+rVV10": 10.9}, "spread_in_decades": 1.2, "rate_over_that_with_D_for_every_moving_H": 2.8}, "forward at 400 °C": {"log10_per_second": {"HISS": 11.3, "LC-ωPBE": 11.2, "r²SCAN": 12.0, "r²SCAN+rVV10": 12.0}, "spread_in_decades": 0.8, "rate_over_that_with_D_for_every_moving_H": 2.2}, "reverse at 125 °C": {"log10_per_second": {"HSE06": -15.0, "HISS": -16.9, "LC-ωPBE": -16.5, "r²SCAN": -12.2, "r²SCAN+rVV10": -11.8, "RPBE": -11.0}, "spread_in_decades": 5.9, "rate_over_that_with_D_for_every_moving_H": 10.0}, "reverse at 400 °C": {"log10_per_second": {"HSE06": -3.3, "HISS": -4.5, "LC-ωPBE": -4.2, "r²SCAN": -1.7, "r²SCAN+rVV10": -1.5, "RPBE": -1.0}, "spread_in_decades": 3.5, "rate_over_that_with_D_for_every_moving_H": 3.7}}, "electrons_in_HSE06": {"gap of GaN, eV": 3.21, "start": {"iao_charges": {"H264": 0.04, "H265": 0.0, "N2": -0.58}, "hirshfeld_spins": {"N2": 0.74}, "localised orbitals over the valence edge of GaN": [{"eV": 2.34, "spin": "down", "filling": 0.0, "largest_shares": {"N2": 0.66}}]}, "top": {"iao_charges": {"H264": 0.07, "H265": 0.07, "N2": -0.69}, "hirshfeld_spins": {"N2": 0.55, "H265": 0.16}, "localised orbitals over the valence edge of GaN": [{"eV": -0.09, "spin": "up", "filling": 1.0, "largest_shares": {"N9": 0.22, "N2": 0.12, "H265": 0.07, "H264": 0.03}}, {"eV": 2.54, "spin": "down", "filling": 0.0, "largest_shares": {"N2": 0.45, "H265": 0.19, "H264": 0.09}}]}, "end": {"iao_charges": {"H264": 0.32, "H265": 0.29, "N2": -0.84}, "hirshfeld_spins": {"Hf213": 0.48, "Hf196": 0.21}, "localised orbitals over the valence edge of GaN": [{"eV": 2.57, "spin": "up", "filling": 1.0, "largest_shares": {"Hf213": 0.4, "Hf196": 0.16, "O242": 0.06}}]}}, "ends_in_HSE06": {"start": [{"atom": "H264", "bonds_angstrom": {"H265": 0.745}}, {"atom": "H265", "bonds_angstrom": {"H264": 0.745}}, {"atom": "N2", "bonds_angstrom": {"Ga20": 1.906, "Ga17": 1.926, "Ga23": 1.934}, "bond_angles_degrees": [115.1, 116.0, 121.0]}], "end": [{"atom": "H264", "bonds_angstrom": {"N2": 1.026}}, {"atom": "H265", "bonds_angstrom": {"N5": 1.019}}, {"atom": "N2", "bonds_angstrom": {"H264": 1.026, "Ga20": 1.92, "Ga23": 1.924, "Ga17": 1.943}, "bond_angles_degrees": [99.0, 107.0, 107.5, 111.1, 114.3, 116.1]}]}, "near_atoms_in_HSE06_angstrom": {"start": {"H265": [-0.35, -1.16, -0.11], "H264": [-0.23, -0.52, -0.49], "O244": [1.26, 0.47, -1.34], "N2": [-0.46, 1.14, 1.85], "O206": [-1.99, -0.42, -1.93], "Ga23": [-0.88, -0.73, 2.11], "O231": [-1.46, 1.71, -0.61], "N9": [0.52, -1.99, 1.61], "Hf226": [-0.13, 1.59, -2.5], "Hf213": [-3.04, 0.28, -0.44], "Ga20": [1.3, 1.8, 2.17], "N5": [-2.67, -1.05, 1.43], "O220": [-0.03, -3.24, -0.91], "Hf260": [-1.2, -2.17, -2.32], "O262": [0.36, -1.23, -3.16], "Hf170": [1.76, -3.15, 0.03], "Ga17": [-1.88, 2.38, 2.21], "N38": [-0.93, -0.63, 4.1], "O217": [-2.69, -3.26, -1.19], "O189": [-4.4, -1.27, -0.76], "Ga16": [-4.0, 0.09, 2.31], "N35": [1.28, 1.72, 4.12], "Ga19": [-3.1, -2.87, 2.02], "Ga47": [-0.49, 1.16, 4.72], "N32": [-1.84, 2.44, 4.15], "O249": [-4.17, 3.19, -0.76], "H168": [-5.69, -0.38, 0.66], "Hf227": [-4.68, -3.31, -0.75]}, "top, those over 0.1 Å from the start": {"H265": [0.0, 0.0, 0.0], "H264": [-0.25, 0.58, 0.5], "O206": [-1.67, -0.46, -1.7], "O231": [-1.54, 1.82, -0.76], "Hf226": [-0.11, 1.49, -2.45], "O262": [0.42, -1.32, -3.21]}, "end, those over 0.1 Å from the start": {"H265": [-2.67, -1.33, 0.62], "H264": [-0.49, 1.17, 0.67], "O244": [1.16, 0.46, -1.29], "N2": [-0.43, 1.08, 1.69], "O206": [-1.89, -0.25, -1.72], "O231": [-1.43, 1.9, -0.65], "Hf213": [-3.31, 0.82, -0.7], "N5": [-2.61, -1.25, 1.64], "O220": [-0.09, -3.07, -0.91], "Hf260": [-1.29, -2.0, -2.27], "O217": [-2.73, -3.15, -1.19], "O189": [-4.39, -1.11, -0.79], "Ga19": [-3.11, -3.06, 2.15], "O249": [-4.05, 3.05, -0.73]}}, "run_times": ["r²SCAN relaxation in our DFT code (263 atoms): 176 s on 16 vCPUs (AMD EPYC).", "r²SCAN single point with a search for lower states in our DFT code, 5 runs (262 to 264 atoms): 175 to 769 s each on 32 vCPUs (AMD EPYC, AMD EPYC 9755, Intel Xeon).", "sketches of the reaction's routes from a model of springs: 2 s on 2 vCPUs (AMD EPYC).", "searches for saddles and their ends with a learned potential, and not DFT (264 atoms): 25 s on one shared H100.", "r²SCAN single point in our DFT code, 2 runs (264 atoms): 207 to 280 s each on 16 vCPUs (Intel Xeon, Intel Xeon Platinum 8488C).", "r²SCAN relaxation of a reaction's end in our DFT code, 5 runs (262 to 264 atoms): 264 to 2,782 s each on 16 vCPUs (AMD EPYC, Intel Xeon, Intel Xeon 6975P-C).", "search of the reaction's routes with the learned potential PET-MAD (264 atoms): 618 s on 16 vCPUs (AMD EPYC).", "r²SCAN elastic band in our DFT code (264 atoms): 178 s on one H100.", "HSE06 relaxation in our DFT code (263 atoms): 33 s on one H200.", "HSE06 single point with a search for lower states in our DFT code (263 atoms): 1,140 s on 32 vCPUs (AMD EPYC).", "HSE06 relaxation of a reaction's end in our DFT code, 2 runs (264 atoms): 2,148 to 2,193 s each on 32 vCPUs (Intel Xeon).", "HSE06 elastic band in our DFT code (264 atoms): 12,554 s on 60 vCPUs (AMD EPYC).", "HSE06 single point with a search for lower states in our DFT code, 4 runs (262 to 264 atoms): 55 to 62 s each on one H100.", "HSE06 relaxation of a reaction's end in our DFT code (262 atoms): 38 s on one H100.", "HISS single point with a search for lower states in our DFT code, 4 runs (262 to 264 atoms): 73 to 76 s each on one H100.", "HISS single point with a search for lower states in our DFT code (263 atoms): 1,463 s on 32 vCPUs (AMD EPYC).", "RPBE single point with a search for lower states in our DFT code, 4 runs (262 to 264 atoms): 163 to 399 s each on 32 vCPUs (AMD EPYC, AMD EPYC 9755, Intel Xeon).", "RPBE single point with a search for lower states in our DFT code (263 atoms): 13 s on one H100.", "r²SCAN+rVV10 single point with a search for lower states in our DFT code, 4 runs (262 to 264 atoms): 168 to 1,645 s each on 32 vCPUs (AMD EPYC, AMD EPYC 9755, Intel Xeon).", "r²SCAN+rVV10 single point with a search for lower states in our DFT code (263 atoms): 14 s on one H100.", "LC-ωPBE single point with a search for lower states in our DFT code, 4 runs (262 to 264 atoms): 119 to 138 s each on one H100.", "LC-ωPBE single point with a search for lower states in our DFT code (263 atoms): 3,690 s on 32 vCPUs (AMD EPYC).", "r²SCAN displacements of hydrogen in our DFT code, 3 runs (264 atoms): 1,120 to 2,479 s each on 16 vCPUs (AMD EPYC 9R45, Intel Xeon, Intel Xeon 6975P-C)."]}